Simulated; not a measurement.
{"formula": "KAg2MnCl6", "space_group": "P1", "property": "Bader charges", "method": {"name": "r²SCAN+U+rVV10 (U = 1.7 eV on Mn), with Bader's analysis of the density", "program": "our DFT code", "known_error": "In our tests on over 100 crystals, our DFT code's and VASP's mean charges of an element differed by 0.01 e in the median, and by about 0.3 e at most, in perchlorates, where our DFT code's match a calculation with all the electrons."}, "notes": ["Sites are numbered by element in the order of the structure's list, and are given only where an element's atoms differ by 0.05 e or more.", "A Bader charge is not an oxidation state: in a salt it's usually smaller, and in an alloy it also counts how the atoms share the space.", "Our own script averages the atoms' charges, and gives any maximum of the density on a bond between two like atoms of a non-metal or metalloid to those atoms.", "Electrons between the atoms, as in an electride, count as an atom's unless the density has a maximum there.", "The remaining notes are on the crystal's structure and ground state.", "r²SCAN+U+rVV10 can choose the wrong magnetic order, or give one to a crystal that really has none."], "caution": "The crystal's structure or ground state is in some doubt; see the notes after the results.", "structure": {"cell": {"a": 6.709, "b": 7.298, "c": 6.657, "alpha": 90.21, "beta": 118.21, "gamma": 117.71}, "sites": [["K", "1a", 0, 0, 0], ["Ag", "1a", 0.3959, 0.5905, 0.1948], ["Ag", "1a", 0.4242, 0.1383, 0.7014], ["Mn", "1a", 0.0374, 0.5678, 0.5155], ["Cl", "1a", 0.2281, 0.3648, 0.4376], ["Cl", "1a", 0.3062, 0.8373, 0.3587], ["Cl", "1a", 0.4607, 0.8203, 0.9214], ["Cl", "1a", 0.5815, 0.3685, 0.1224], ["Cl", "1a", 0.9272, 0.8533, 0.5395], ["Cl", "1a", 0.8872, 0.3533, 0.7623]], "relaxed_in": "r²SCAN+U+rVV10 (U = 1.7 eV on Mn)", "starting_structure": "a calculated one from the Alexandria database"}, "values": {"mean_charges_e": {"K": 0.86, "Ag": 0.74, "Mn": 1.47, "Cl": -0.64}, "charges_of_unlike_sites_e": {"Cl1": -0.63, "Cl2": -0.6, "Cl3": -0.63, "Cl4": -0.64, "Cl5": -0.65, "Cl6": -0.66}, "mean_basin_volumes_Å3": {"K": 20.5, "Ag": 18.0, "Mn": 11.6, "Cl": 28.9}}, "ground_state": {"method": "r²SCAN+U+rVV10", "program": "our DFT code", "energy_above_hull_meV_per_atom": 45, "magnetic_order": "ferrimagnetic"}, "notes_on_the_results": {"notes": ["The remaining notes are on the crystal's structure and ground state.", "The crystal's relaxation moved far from the starting structure.", "The crystal comes out as a metal with its U, which suits insulators: a U favours moments, and an order of charges or orbitals that would open a gap can be missed."]}, "run_times": {"this_property": ["Our DFT code, r²SCAN+U+rVV10 single point with Bader charges (10 atoms, 384 k-points, spin-polarised): 4.5 min on 16 vCPUs (Intel Xeon)."]}}